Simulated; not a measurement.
{"formula": "Zn4Te3Se", "space_group": "P-43m", "property": "effective masses", "method": {"name": "r²SCAN+rVV10 without spin–orbit coupling or phonons, as the bare bands' conductivity masses, averaged over each edge's carriers at 300 K", "program": "The DFT code and BoltzTraP2 26.3.1", "known_error": "In our tests against HSE06 with spin–orbit coupling, r²SCAN's mean masses were 8% off for the electrons of 12 semiconductors and 13% off for the holes of nine, which were mostly too light."}, "notes": ["The distance to the next band is the least at one k-point, among the states within 0.1 eV of the edge.", "Spin–orbit coupling on its heavy atoms can change the masses markedly.", "Spin–orbit coupling splits a degenerate valence top, and in our tests on nine cubic crystals made the holes' density-of-states mass 1.8 times lighter.", "The remaining notes are on the crystal's structure and ground state.", "The gap in r²SCAN+rVV10 is typically 20 to 30% too narrow, by our tests.", "With spin–orbit coupling a gap in r²SCAN+rVV10 is usually too narrow, so it needn't be nearer the real one than the gap without."], "values": {"electron_mass_mₑ": 0.15, "electron_density_of_states_mass_mₑ": 0.16, "effective_density_of_conduction_states_at_300_K_per_cm3": 1.6e+18, "conduction_bottom_at": "Γ", "distance_to_the_next_conduction_band_eV": 0.94, "hole_mass_mₑ": 0.52, "hole_density_of_states_mass_mₑ": 1.6, "effective_density_of_valence_states_at_300_K_per_cm3": 5.2e+19, "valence_top_at": "Γ", "distance_to_the_next_valence_band_eV": 0.0}, "structure": {"cell": {"a": 5.974}, "sites": [["Zn", "4e", 0.2406, 0.2406, 0.2406], ["Te", "3c", 0, 0.5, 0.5], ["Se", "1a", 0, 0, 0]], "relaxed_in": "r²SCAN+rVV10", "starting_structure": "an ordered model of a disordered alloy, made by putting other elements into a structure from the Materials Project or the Crystallography Open Database and relaxing it with the learned potential PET-OMat"}, "ground_state": {"method": "r²SCAN+rVV10", "program": "dft", "energy_above_hull_meV_per_atom": 18, "magnetic_order": "none"}, "notes_on_the_results": {"notes": ["Three bands meet at the valence top."]}, "run_times": {"this_property": ["r²SCAN+rVV10 single point with band energies, 2 runs (8 atoms, 54 k-points): 8 s (bands at 19 k-points) and 18 s (bands at 84 k-points) on 4 vCPUs (AMD EPYC).", "r²SCAN+rVV10 single point with band energies, 4 runs (8 atoms, 54 k-points): from 11 s (bands at 161 k-points) to 13 s (bands at 246 k-points) on 16 vCPUs (AMD EPYC), summing to 47 s.", "BoltzTraP2, band interpolation and Boltzmann transport (8 atoms, 4 bands, 478 irreducible k-points): 9 s on 4 vCPUs (Intel Xeon).", "Together these used 15 vCPU-minutes."]}}